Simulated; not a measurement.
{"formula": "BaIn2", "space_group": "Imma", "property": "Seebeck coefficient against doping and temperature", "of": {"carriers": "electrons"}, "method": {"name": "Boltzmann equation at a constant relaxation time, on r²SCAN's bands with spin–orbit coupling", "program": "The DFT code and BoltzTraP2 26.3.1", "known_error": "In our tests on six undoped semimetals at 300 K, it had the wrong sign in four, and missed the measured coefficients by 9 to 177 μV/K. In later tests with the DFT code on ScAs and WSi₂, whose bands overlap by over 1 eV, it had the right signs, and missed their small coefficients by up to 7 μV/K. Our only test on a doped crystal whose bands overlap by over 0.1 eV in r²SCAN was Cu₃SbSe₄, which is really a semiconductor, and there it missed measured coefficients by up to 340 μV/K."}, "notes": ["Each mass is that of one parabolic band with as many electrons and the same conductivity or Seebeck coefficient. Those are of the electrons alone, and count the undoped crystal's own among them.", "The values without an axis are for grains of all orientations side by side.", "While one sign of carrier conducts, the coefficient depends on how the relaxation time changes with energy, and not on its length. The second set of values has scattering in proportion to the density of states, which in doped crystals missed measurements by more, nearly always falling short, and sometimes had the wrong sign. Among undoped semimetals it had the measured sign in CoSi, NbP, NbAs, TaAs and ScAs, but on r²SCAN's bands not in Fe₂VAl.", "Doping only moves the Fermi level in the static crystal's bands, which is crude at 10²¹ per cm³. Phonon drag and polarons are left out, and whether the crystal can be so doped or so heated isn't calculated."], "caution": "Some of these results are doubtful; see the notes after them.", "structure": {"cell": {"a": 5.28, "b": 8.61, "c": 8.606}, "sites": [["Ba", "4e", 0, 0.25, 0.0479], ["In", "8h", 0, 0.0686, 0.6609]], "relaxed_in": "r²SCAN", "starting_structure": "a calculated one from the Materials Project"}, "values": {"net_doping_per_cm3": [1e+18, 1e+19, 1e+20, 1e+21], "seebeck_coefficient_microvolt_per_K": {"300 K": [1, 1, 1, -3], "600 K": [2, 2, 1, -11], "900 K": [3, 3, 1, -17]}, "seebeck_coefficient_with_scattering_by_density_of_states_microvolt_per_K": {"300 K": [-11, -11, -13, 7], "600 K": [-15, -16, -18, 12], "900 K": [-10, -10, -11, 13]}, "seebeck_coefficient_by_axis_microvolt_per_K": {"a": {"300 K": [-10, -10, -9, -3], "600 K": [-15, -15, -16, -11], "900 K": [-16, -17, -17, -19]}, "b": {"300 K": [6, 5, 4, -6], "600 K": [11, 10, 8, -18], "900 K": [13, 13, 10, -25]}, "c": {"300 K": [17, 17, 18, 5], "600 K": [28, 28, 29, -3], "900 K": [31, 31, 31, -4]}}, "conductivity_over_relaxation_time_1e18_per_ohm_m_s": {"300 K": [92, 92, 92, 95], "600 K": [93, 93, 93, 97], "900 K": [95, 95, 95, 100]}, "conductivity_over_relaxation_time_by_axis_1e18_per_ohm_m_s": {"a": {"300 K": [140, 140, 140, 170], "600 K": [140, 140, 140, 170], "900 K": [140, 140, 150, 170]}, "b": {"300 K": [59, 59, 58, 62], "600 K": [61, 61, 60, 64], "900 K": [65, 64, 64, 67]}, "c": {"300 K": [79, 79, 76, 50], "600 K": [78, 78, 75, 56], "900 K": [78, 78, 76, 64]}}, "undoped_seebeck_coefficient_microvolt_per_K": {"300 K": 1, "600 K": 2, "900 K": 3}, "undoped_seebeck_coefficient_with_scattering_by_density_of_states_microvolt_per_K": {"300 K": -10, "600 K": -15, "900 K": -10}, "undoped_seebeck_coefficient_by_axis_microvolt_per_K": {"a": {"300 K": -10, "600 K": -15, "900 K": -16}, "b": {"300 K": 6, "600 K": 11, "900 K": 13}, "c": {"300 K": 17, "600 K": 28, "900 K": 31}}, "undoped_conductivity_over_relaxation_time_1e18_per_ohm_m_s": {"300 K": 92, "600 K": 93, "900 K": 95}, "undoped_conductivity_over_relaxation_time_by_axis_1e18_per_ohm_m_s": {"a": {"300 K": 140, "600 K": 140, "900 K": 140}, "b": {"300 K": 59, "600 K": 61, "900 K": 65}, "c": {"300 K": 79, "600 K": 78, "900 K": 79}}, "undoped_carriers_of_each_sign_per_cm3": {"300 K": 3.7e+20, "600 K": 4.1e+20, "900 K": 4.8e+20}, "fermi_level_above_the_conduction_band_bottom_eV": {"300 K": [0.37, 0.37, 0.39, 0.58], "600 K": [0.38, 0.38, 0.39, 0.57], "900 K": [0.38, 0.38, 0.4, 0.55]}, "conductivity_mass_in_electron_masses": {"300 K": [0.23, 0.24, 0.24, 0.37], "600 K": [0.26, 0.26, 0.27, 0.39], "900 K": [0.29, 0.29, 0.3, 0.42]}, "seebeck_mass_in_electron_masses": {"300 K": [0.63, 0.63, 0.61, 0.42], "600 K": [0.6, 0.6, 0.59, 0.6], "900 K": [0.61, 0.61, 0.62, 0.7]}, "highest_power_factor_over_relaxation_time_1e10_W_per_m_K2_s": {"300 K": 0.068, "600 K": 1.2, "900 K": 2.9}, "doping_at_that_power_factor_per_cm3": {"300 K": 1e+21, "600 K": 1e+21, "900 K": 1e+21}, "seebeck_coefficient_at_that_power_factor_microvolt_per_K": {"300 K": -3, "600 K": -11, "900 K": -17}, "overlap_of_these_bands_eV": 0.78}, "ground_state": {"method": "r²SCAN", "program": "dft", "energy_above_hull_meV_per_atom": 0, "magnetic_order": "none"}, "notes_on_the_results": {"notes": ["The undoped crystal's own electrons and holes change the coefficient by 10 μV/K or more up to 10²⁰ per cm³ at 300 K, up to 10²¹ at 600 K and up to 10²¹ at 900 K, and the second set's often at heavier doping and lower temperature too. Those values, of which some even have their sign reversed, hang on the overlap, and on giving electrons and holes the same relaxation time. r²SCAN can close a real gap. HSE06 gives these bands no gap.", "The bands have an overlap of 0.78 eV, against an overlap of 0.80 eV without spin–orbit coupling. A narrow gap or an overlap can change much with the method, and these results with it.", "Within 0.3 eV of their bottom, the conduction bands have minima at Γ (one valley), at a point near k = (0, 0.43, 0.33) (4 valleys, 0.14 eV higher) and at a point near k = (0, 0.67, 0) (2 valleys, 0.27 eV higher). Here k is in the reciprocal axes of the conventional cell. Valleys with a barrier of under 15 meV between them count as one.", "BoltzTraP2 interpolated the bands from 754 k-points that symmetry leaves distinct, and misses further points in and around the overlap by about 5 meV.", "If the real crystal has a gap, even HSE06 may leave it too narrow or closed, since the structure was relaxed without one, which can move the bonds that set it.", "The undoped values hang on the overlap, and the coefficient above all on the assumption that electrons and holes have the same relaxation time. At 300, 600 and 900 K the two sets disagree even in its sign, so the bands alone don't settle it.", "The highest power factor is sought among the dopings of 10¹⁷ to 10²¹ per cm³ that give the coefficient the carriers' own sign, and leave the Fermi level within 0.5 eV of the overlap. At 300, 600 and 900 K it is still rising at one of those limits. At 300, 600 and 900 K its coefficient is under 100 μV/K in size, so the carriers' own conduction of heat would leave a poor thermoelectric.", "The remaining notes are on the crystal's structure and ground state.", "Learned potentials relaxed some other structures of this formula and put them higher, and DFT didn't calculate them, so one may still be lower."]}, "run_times": {"this_property": ["r²SCAN+SOC single point with band energies, 4 runs (6 atoms, 256 k-points): from 15 s (bands at 38 k-points) to 82 s (bands at 222 k-points) on 16 vCPUs, summing to 2.9 min.", "BoltzTraP2, band interpolation and Boltzmann transport (6 atoms, 9 bands, 754 irreducible k-points): 14 s on 4 vCPUs (AMD EPYC).", "BoltzTraP2, band interpolation and search for valleys (6 atoms, 9 bands, 754 irreducible k-points): 14 s on 4 vCPUs (AMD EPYC).", "Together these used 49 vCPU-minutes."]}}